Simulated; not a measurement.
{"formula": "Sr2AuGa", "space_group": "P2_1/m", "property": "relaxed structure and formation energy", "method": {"name": "r²SCAN", "program": "dft", "known_error": "On alloys and other crystals with few anions or none in our tests, it missed measured formation enthalpies by 0.05 eV per atom and volumes by 1.5% on average. Its competing phases and elements may have used any of our builds. Put on one zero, their energies agreed within 0.13 meV per atom in nine of ten, but about one magnetic run in fifty ended in another state."}, "notes": ["A learned potential took the relaxation's first steps, and DFT finished it. No distortion of lower symmetry was looked for, except any that an order of spins or orbitals brings, so the crystal may be unstable against one.", "The values with spin–orbit coupling rest on a further run, with no atom moved. All the others leave it out.", "The hull is built from a list of measured and predicted phases of these elements, in the same method. Most of those were relaxed by a learned potential and then loosely by DFT, which in a few left the potential's cell as it was.", "In our tests the cohesive energies of 22 transition metals missed by 0.4 eV per atom on average, and a compound carries its elements' errors in proportion.", "The states at the Fermi level are averaged over about 0.1 eV.", "A label such as Sr1 counts that element's sites, in the structure's order.", "The formation energy is relative to fcc Sr (ferromagnetic in r²SCAN, unlike the real metal; the moments lower that metal by about 8 meV per Sr atom), fcc Au and α-Ga.", "Our list of phases has no other structure of this formula, so none was compared."], "values": {"formation_energy_eV_per_atom": -0.612, "energy_above_hull_meV_per_atom": 50, "cohesive_energy_eV_per_atom": 3.07, "band_gap_eV": 0.0, "states_at_fermi_level_per_eV_per_atom": 0.65, "unenhanced_sommerfeld_coefficient_mJ_per_K2_per_mol_of_atoms": 1.52, "density_g_per_cm3": 6.03, "volume_Å3_per_atom": 30.43, "magnetic_order": "none", "formation_energy_with_spin_orbit_eV_per_atom": -0.621, "band_gap_with_spin_orbit_eV": 0.0, "states_at_fermi_level_with_spin_orbit_per_eV_per_atom": 0.63, "dimensions_of_bonding": 3, "is_polar": false, "nearest_neighbours_Å": {"Au–Ga": 2.64, "Sr–Au": 3.21, "Sr–Ga": 3.22}, "neighbours": {"Sr1": "3 Au (1 at 3.21 and 2 at 3.45 Å), 4 Ga (1 at 3.23, 1 at 3.32 and 2 at 3.47 Å) and 6 Sr (2 at 3.91, 2 at 4.06 and 2 at 4.11 Å)", "Sr2": "3 Ga (1 at 3.22 and 2 at 3.45 Å), 4 Au (1 at 3.23, 1 at 3.32 and 2 at 3.46 Å) and 6 Sr (2 at 3.97, 2 at 4.04 and 2 at 4.06 Å)", "Au": "2 Ga at 2.64 Å (125° apart) and 7 Sr at 3.21 to 3.46 Å", "Ga": "2 Au at 2.64 Å (125° apart) and 7 Sr at 3.22 to 3.47 Å"}, "lowest_mixture_of_other_formulas": [{"formula": "SrAu", "space_group": "P2_1/m", "share_of_atoms": 0.5, "formation_energy_eV_per_atom": -0.822, "structure_is_from": "the Materials Project"}, {"formula": "Sr8Ga7", "space_group": "P2_13", "share_of_atoms": 0.417, "formation_energy_eV_per_atom": -0.481, "structure_is_from": "the Materials Project"}, {"formula": "SrGa2", "space_group": "P6/mmm", "share_of_atoms": 0.083, "formation_energy_eV_per_atom": -0.602, "structure_is_from": "the Materials Project"}], "energy_above_that_mixture_meV_per_atom": 50}, "structure": {"cell": {"a": 6.004, "b": 4.679, "c": 8.965, "beta": 104.8}, "sites": [["Sr", "2e", 0.2107, 0.25, 0.4273], ["Sr", "2e", 0.7187, 0.25, 0.9286], ["Au", "2e", 0.1696, 0.25, 0.7773], ["Ga", "2e", 0.6612, 0.25, 0.2764]], "relaxed_in": "r²SCAN", "before_relaxation": {"source": "a calculated one from the Alexandria database", "space_group": "P2_1/m", "cell": {"a": 6.171, "b": 4.616, "c": 9.1, "beta": 105.94}, "sites": [["Sr", "2e", 0.2095, 0.25, 0.4254], ["Sr", "2e", 0.7186, 0.25, 0.9311], ["Au", "2e", 0.1633, 0.25, 0.7794], ["Ga", "2e", 0.6565, 0.25, 0.28]]}}, "notes_on_the_results": {"notes": ["No moments survive from a start with parallel spins."]}, "run_times": {"relaxation_and_ground_state": ["The learned potential PET-MAD, first guess at the structure, which DFT may not use (8 atoms): 14 s on 4 vCPUs (AMD EPYC).", "r²SCAN single point, 3 runs (8 atoms): from 13 s (144 k-points, light settings) to 23 s (144 k-points, spin-polarised, light settings) on 4 vCPUs (AMD EPYC), summing to 53 s.", "r²SCAN single point (8 atoms, 378 k-points): 11 s on 16 vCPUs (AMD EPYC).", "r²SCAN relaxation (8 atoms, 168 k-points, 6 steps): 14 s on 16 vCPUs (AMD EPYC).", "r²SCAN single point with band energies (8 atoms, 200 k-points, bands at 272 k-points): 15 s on 16 vCPUs (AMD EPYC).", "r²SCAN single point with density of states (8 atoms, 80 k-points, 640-point k-mesh for the density of states): 10 s on 16 vCPUs (AMD EPYC).", "r²SCAN+SOC single point with density of states (8 atoms, 80 k-points, 640-point k-mesh for the density of states): 35 s on 16 vCPUs (AMD EPYC).", "Together these used 27 vCPU-minutes."]}}